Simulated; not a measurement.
{"formula": "AlSb", "space_group": "P6_3mc", "property": "point defect", "of": {"defect": "Sb vacancy"}, "method": {"name": "HSE06 supercell at one k-point, with the atoms held where r²SCAN+rVV10 left them after a search in PBEsol, and corrected for its size", "program": "VASP 6.6.1, with our DFT code for the band gap and the permittivities, and pydefect 0.10.1 for the correction", "known_error": "Seven anion vacancies' levels were 0.5 eV from measured ones on average."}, "notes": ["Charges from +3 to −3 were calculated, in a supercell of 48 atoms whose images lie 11.2 Å apart. There, at one mean-value k-point, away from Γ, VASP relaxed 21 defect structures with PBEsol, and then, with r²SCAN+rVV10, the best at each charge that the defect held. A relaxation stops, often at its first step in the second functional, once it is predicted to gain under 4 meV more in the first or 8 meV in the second, and that gain is counted. One that runs out of steps may have up to 50 meV left. The size correction (after Kumagai and Oba) uses a static permittivity of 11.1 to 11.7 by axis.", "The remaining notes are on the crystal's structure and ground state.", "The gap in r²SCAN+rVV10 is typically 20 to 30% too narrow, by our tests.", "With spin–orbit coupling a gap in r²SCAN+rVV10 is usually too narrow, so it needn't be nearer the real one than the gap without."], "caution": "Some of these results are doubtful; see the notes after them.", "values": {"host_band_gap_eV": 1.64, "stable_charges": [1, -1, -3], "further_charges_may_be_stable": true, "transition_levels": [{"charges": "+1/-1", "above_valence_band_eV": 0.72, "below_conduction_band_eV": 0.92}, {"charges": "-1/-3", "above_valence_band_eV": 1.04, "below_conduction_band_eV": 0.6}]}, "structure": {"cell": {"a": 4.339, "c": 7.156}, "sites": [["Al", "2b", "1/3", "2/3", 0], ["Sb", "2b", "1/3", "2/3", 0.3736]], "relaxed_in": "r²SCAN+rVV10", "starting_structure": "a calculated one from the Materials Project"}, "ground_state": {"method": "r²SCAN+rVV10", "program": "our DFT code", "energy_above_hull_meV_per_atom": 7, "magnetic_order": "none"}, "notes_on_the_results": {"notes": ["VASP then ran HSE06 on seven of the defect's structures and on the perfect cell, with the atoms held. Those are the states that were stable in r²SCAN or might become so, and the hybrid hasn't tested any other charge. The valence-band top is the perfect cell's highest level, moved by r²SCAN's step from its k-point to the true top, and the gap of 1.6 eV is HSE06's by our DFT code. These values leave out spin–orbit coupling, which narrows the ground state's gap by 0.22 eV.", "As the Fermi level rises through the gap, the defect's charge goes from +1 to −1, then −3. (+1/−1) lies 0.72 eV above the valence-band top and 0.92 eV below the conduction-band bottom. It takes more than one electron at once, but there the charge 0 lies 0.08 eV higher, so near that a negative U isn't shown. (−1/−3) lies 1.04 eV above the valence-band top and 0.60 eV below the conduction-band bottom. It takes more than one electron at once (negative U), and there the charge −2 lies 0.14 eV higher.", "Counting from the valence-band top, the study from r²SCAN+rVV10's energies, in the same gap, has (+1/−1) at 0.57 eV; (−1/−3) at 1.00 eV.", "At a charge of +1, its 4 nearest Al (at first 2.67 Å away) move by up to 0.4 Å outwards and 0.6 Å inwards. At a charge of −1, its 4 nearest Al (at first 2.67 Å away) move by 0.4 to 0.7 Å inwards. At a charge of −3, one Al atom nearby moves 2.2 Å, into the empty site, and then has 3 Al at 2.59 to 2.62 Å.", "At a charge of −3 it has in effect become Al on Sb's site beside a vacancy of Al. No barrier to that change was calculated, so a plain vacancy may persist, with other levels. Only the nearest neighbours are listed, so longer bonds may be left out.", "The study in r²SCAN has these doubts, which the hybrid hasn't tested. With the Fermi level at the conduction-band bottom, Al on Sb's site and a distant vacancy of Al together cost 0.6 eV less, so there this vacancy may turn into such a pair.", "The remaining notes are on the crystal's structure and ground state.", "The crystal lies 7 meV per atom above another structure of this formula, a measured one (COD 9008832) in space group F-43m."]}, "run_times": {"this_property": ["Our DFT code, r²SCAN single point, 2 runs (4 atoms): 5 s (108 k-points) and 6 s (486 k-points) on 4 vCPUs (AMD EPYC).", "Our DFT code, r²SCAN single point with band energies, 3 runs (4 atoms): from 5 s (108 k-points, bands at 23 k-points) to 9 s (196 k-points, bands at 4 k-points) on 4 vCPUs, summing to 22 s.", "Our DFT code, HSE06 single point with band energies (4 atoms, 144 k-points, bands at 1 k-point): 10 s on 16 vCPUs (AMD EPYC).", "Our DFT code, r²SCAN DFPT Γ-point phonons, permittivity and Born charges with their ground state (4 atoms, 245 k-points, 600-point k-mesh for the density and further k-points of its own for the field's response): 1.9 min on 4 vCPUs (Intel Xeon).", "pydefect, finite-size charge corrections, 30 runs: 2 to 3 s each on 4 vCPUs, summing to 67 s.", "Its runs, timed or not, include those on the perfect crystal, and the semilocal search for the defect's structures."]}}